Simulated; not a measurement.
{"formula": "Tl3AsSe3", "space_group": "R3m", "property": "phonon spectrum", "method": {"name": "harmonic phonons by finite displacements in r²SCAN+rVV10", "program": "The DFT code for the forces and phonopy 4.13 for the dynamical matrices, with our own scripts for the force constants, their interpolation and the sums", "known_error": "In our tests of r²SCAN on insulators without moments, the highest optical frequency at Γ, without any longitudinal shift, was typically 1.3% from the measured one (91 crystals) and the entropy at 298 K 1.2% (62), with nine in ten within about 6 and 4%, but one soft polar mode was 30% too low. Those tests had phonopy's usual interpolation, and not this one, which hasn't been tested against measurement. It's least sure for the softest sound waves, which it can make too stiff or too soft, and so for the displacements, above all in layers, chains or molecules."}, "notes": ["The force constants are from frozen waves at 4 distinct wavevectors, on a superlattice that is at least 12 Å across.", "The LO–TO splitting is from Born charges and ε∞ found by perturbation theory with r²SCAN.", "The optical frequencies at Γ are without the shift of the longitudinal modes.", "The sums over the modes are given whether or not the crystal survives to each temperature, and leave out anharmonicity and thermal expansion.", "An instability between the calculated wavevectors could be missed, as could a weak one to a uniform strain.", "The Debye temperature is that of a Debye spectrum with the same mean frequency, and can lie far from the usual one, which rests on the sound waves.", "Wavevectors q are in the reciprocal axes of the conventional cell. After ≡ comes the shortest equivalent one.", "The vibrations are calculated without spin–orbit coupling, which can shift them with such heavy atoms.", "The remaining notes are on the crystal's structure and ground state.", "Without spin–orbit coupling, a narrow gap in r²SCAN+rVV10 of a compound of Sb, Te, Hg or Tl can be too wide as well as too narrow."], "values": {"has_imaginary_modes": false, "highest_frequency_cm-1": 248, "optical_frequencies_at_gamma_cm-1": [18, 18, 36, 41, 41, 45, 57, 57, 74, 75, 75, 78, 123, 123, 140, 235, 235, 244], "highest_longitudinal_frequency_at_gamma_cm-1": 246, "frequencies_at_zone_boundary_cm-1": {"q = (0, 1/2, 1) ≡ (1/2, 1/2, 0)": [17, 26, 30, 31, 35, 40, 42, 45, 58, 62, 70, 78, 80, 82, 91, 118, 124, 138, 236, 242, 246], "q = (1/2, 0, 1/2)": [17, 20, 26, 28, 38, 38, 44, 46, 51, 57, 64, 84, 85, 93, 94, 122, 124, 139, 235, 239, 246], "q = (0, 0, 3/2) ≡ (0, 1, 1/2)": [18, 18, 23, 35, 35, 39, 48, 48, 57, 71, 71, 89, 89, 93, 93, 117, 117, 137, 237, 237, 248]}, "dispersion_cm-1": {"(ζ, 0, 0)": {"ζ = 0": [0, 0, 0, 18, 18, 36, 41, 43, 45, 57, 70, 74, 75, 77, 78, 123, 135, 140, 235, 244, 246], "ζ = 3/8*": [14, 17, 23, 25, 31, 38, 40, 44, 47, 60, 67, 76, 77, 82, 84, 122, 130, 138, 235, 242, 246], "ζ = 3/4*": [20, 25, 30, 32, 36, 36, 46, 48, 56, 64, 65, 77, 82, 84, 89, 122, 123, 137, 237, 240, 246], "ζ = 9/8*": [22, 25, 30, 33, 35, 36, 48, 48, 58, 64, 66, 78, 83, 84, 89, 121, 123, 137, 237, 239, 246], "ζ = 3/2": [17, 26, 30, 31, 35, 40, 42, 45, 58, 62, 70, 78, 80, 82, 91, 118, 124, 138, 236, 242, 246]}, "(ζ, ζ, 0)": {"ζ = 0": [0, 0, 0, 18, 18, 36, 41, 43, 45, 57, 70, 74, 75, 77, 78, 123, 135, 140, 235, 244, 246], "ζ = 1/6*": [11, 14, 20, 23, 26, 38, 40, 43, 46, 59, 69, 75, 76, 80, 82, 122, 132, 139, 235, 243, 246], "ζ = 1/4*": [15, 19, 24, 27, 34, 39, 41, 44, 47, 60, 68, 76, 78, 82, 85, 121, 129, 138, 235, 242, 246], "ζ = 1/3*": [16, 23, 27, 30, 35, 41, 41, 45, 51, 61, 68, 77, 79, 83, 88, 120, 126, 138, 235, 242, 246], "ζ = 1/2": [17, 26, 30, 31, 35, 40, 42, 45, 58, 62, 70, 78, 80, 82, 91, 118, 124, 138, 236, 242, 246]}, "(0, 0, ζ)": {"ζ = 0": [0, 0, 0, 18, 18, 36, 41, 41, 48, 57, 57, 75, 75, 78, 100, 123, 123, 144, 235, 235, 245], "ζ = 3/8*": [15, 15, 26, 26, 34, 37, 45, 45, 51, 56, 56, 83, 86, 86, 93, 123, 123, 143, 236, 236, 245], "ζ = 3/4*": [20, 20, 34, 36, 36, 39, 46, 46, 56, 62, 62, 80, 86, 86, 88, 123, 123, 139, 238, 238, 245], "ζ = 9/8*": [23, 23, 27, 34, 34, 35, 49, 49, 59, 67, 67, 80, 86, 86, 88, 120, 120, 137, 238, 238, 246], "ζ = 3/2": [18, 18, 23, 35, 35, 39, 48, 48, 57, 71, 71, 89, 89, 93, 93, 117, 117, 137, 237, 237, 248]}}, "density_of_states": {"bin_width_cm-1": 20, "percent_of_modes": [6, 21, 17, 11, 16, 2, 12, 0, 0, 0, 0, 8, 7]}, "mean_frequency_cm-1": 90, "mean_frequency_by_element_cm-1": {"Tl": 43, "As": 167, "Se": 111}, "debye_temperature_of_the_mean_frequency_K": 172, "widest_gap_cm-1": 91, "branch_groups": [{"branches": 15, "range_cm-1": [0, 100], "kinetic_energy_percent": {"Tl": 59, "Se": 34}}, {"branches": 3, "range_cm-1": [117, 144], "kinetic_energy_percent": {"Se": 86, "As": 11}}, {"branches": 3, "range_cm-1": [235, 248], "kinetic_energy_percent": {"As": 55, "Se": 45}}], "zero_point_energy_meV_per_atom": 16.7, "vibrational_free_energy_meV_per_atom": {"50 K": 13, "100 K": 2, "200 K": -36, "298 K": -86, "600 K": -283, "1000 K": -604}, "vibrational_entropy_J_per_K_mol_atoms": {"50 K": 15.2, "100 K": 28.2, "200 K": 43.8, "298 K": 53.4, "600 K": 70.6, "1000 K": 83.3}, "isochoric_heat_capacity_J_per_K_mol_atoms": {"50 K": 16.0, "100 K": 21.0, "200 K": 23.7, "298 K": 24.3, "600 K": 24.8, "1000 K": 24.9}, "isochoric_specific_heat_at_298_K_J_per_g_K": 0.184, "mean_on_site_force_constant_N_per_m": {"Tl": 27, "As": 154, "Se": 76}, "rms_displacement_along_one_axis_at_298_K_Å": {"Tl": 0.196, "As": 0.142, "Se": 0.174}, "rms_displacement_along_one_axis_at_0_K_Å": {"Tl": 0.049, "As": 0.047, "Se": 0.054}, "rms_displacement_by_axis_at_298_K_Å": {"Tl": {"c": 0.234, "perpendicular to c": 0.174}, "As": {"c": 0.129, "perpendicular to c": 0.148}, "Se": {"c": 0.221, "perpendicular to c": 0.145}}}, "measured": ["Measured: heat capacity 176 J/(mol K) (hexagonal, single crystal)."], "structure": {"cell": {"a": 9.901, "c": 7.114}, "sites": [["Tl", "9b", 0.1287, 0.8713, 0], ["As", "3a", 0, 0, 0.5905], ["Se", "9b", 0.1257, 0.8743, 0.4427]], "relaxed_in": "r²SCAN+rVV10", "starting_structure": "a calculated one from the Materials Project"}, "ground_state": {"method": "r²SCAN+rVV10", "program": "dft", "energy_above_hull_meV_per_atom": 0, "magnetic_order": "none"}, "notes_on_the_results": {"notes": ["For the interpolation, each force constant, apart from the dipoles' part, which is summed by Ewald's method, is shared among its pair's periodic images, with weights that fall as the seventh power of their distance, and the shares are then adjusted to meet Born and Huang's conditions of rotational invariance and zero stress. That leaves the modes at the superlattice's own wavevectors as they were calculated.", "The zone's boundary is listed only where a wave doubles the cell. The softest mode there has 79% of its kinetic energy on Tl and 20% on Se, and moves the atoms mostly along c. Tl moves furthest.", "The dispersion's lines are in the reciprocal axes of the conventional cell, and run from Γ up to the wave that doubles the primitive cell. A point with * is interpolated, which is least sure for the lowest branches, and can make a real mode imaginary, or an imaginary one real. At ζ = 0 the longitudinal modes have their shift for that direction."]}, "run_times": {"this_property": ["r²SCAN+rVV10 single point (7 atoms, 432 k-points): 27 s on 4 vCPUs (AMD EPYC).", "r²SCAN+rVV10 single point, 39 runs: from 18 s (7 atoms, 432 k-points) to 56 s (14 atoms, 216 k-points) on 16 vCPUs (AMD EPYC), summing to 23 min.", "r²SCAN DFPT permittivity and Born charges with their ground state (7 atoms, 6×6×6 k-mesh, further k-points of its own for the field's response): 30 s on 16 vCPUs (AMD EPYC).", "phonopy, phonon spectrum and thermal properties from given force constants (7 atoms): 2 s on 4 vCPUs (AMD EPYC).", "phonopy, phonon spectrum and thermal properties from given force constants (7 atoms): 3 s on 1 vCPU (Intel Xeon).", "phonopy, phonon density of states from given force constants (7 atoms): 1 s on 1 vCPU (Intel Xeon).", "phonopy, phonon dispersion from given force constants (7 atoms): 1 s on 1 vCPU (Intel Xeon).", "Together these used 6.3 vCPU-hours."]}}